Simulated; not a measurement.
{"formula": "TiSb2", "space_group": "I4/mcm", "property": "surface energy and work function", "of": {"face": "(1 1 0)", "terminations": ["2 Sb, with Sb at 1.44 Å beneath it as cut", "Sb, with 2 Ti at 0.93 Å beneath it as cut"]}, "method": {"name": "r²SCAN on a slab", "program": "dft", "known_error": "In our r²SCAN tests, work functions were 0.2 eV too low on average and up to 0.7 (37 faces of 16 crystals), and five elements' mean surface energies within 21% of measurement; compounds' are untested."}, "notes": ["The surface stress is rough: in our test on one face of a metal, it went from 0.8 to 1.9 N/m with the mesh and the thickness.", "The cut breaks 14.6 Ti–Sb (2.93 Å) and 3.6 Sb–Sb (2.87 Å) bonds per nm², for the two new faces together.", "The slab's two sides differ, so its energy and stress are their means, and any pair of numbers is in the order of the terminations.", "The slab is bare and stoichiometric. A learned potential (PET-OMat) chose its cut and starting positions, from which r²SCAN relaxed it, with its middle held. A reconstruction may have been missed, and no other thickness was tried.", "The values leave out spin–orbit coupling."], "caution": "The crystal's structure or ground state is in some doubt; see the notes after the results.", "values": {"mean_surface_energy_J_per_m2": 0.99, "work_function_eV": [4.94, 4.61], "mean_tensile_surface_stress_averaged_over_directions_N_per_m": 2.2, "outer_atoms_move_out_from_slab_middle_A": [{"Sb": 0.03}, {"Sb": 0.18}]}, "structure": {"cell": {"a": 6.695, "c": 5.804}, "sites": [["Ti", "4a", 0, 0, 0.25], ["Sb", "8h", 0.1518, 0.6518, 0]], "relaxed_in": "r²SCAN", "starting_structure": "a measured one from the Crystallography Open Database", "slab": {"atoms": 18, "thickness_A": 14.2, "surface_cell": {"a": 5.55, "b": 5.55, "gamma": 117.0}}}, "ground_state": {"method": "r²SCAN", "program": "dft", "energy_above_hull_meV_per_atom": 0, "magnetic_order": "none"}, "notes_on_the_results": {"notes": ["Another cut of this face gives 0.96 J/m².", "The remaining notes are on the crystal's structure and ground state.", "Learned potentials relaxed some other structures of this formula and put them higher, and DFT didn't calculate them, so one may still be lower."]}, "run_times": {"this_property": ["The learned potential PET-OMat, first guess at the structure, which DFT may not use (6 atoms): 7 s on 4 vCPUs (AMD EPYC).", "The learned potential PET-OMat, screening and relaxations of candidate slabs, 3 runs (at most 112 atoms): from 28 s (1 face) to 2.1 min (14 faces) on 16 vCPUs, summing to 3.1 min.", "r²SCAN relaxation in a fixed cell (18 atoms, 49 k-points, cell with vacuum, 7 steps): 2.8 min on 4 vCPUs (Intel Xeon Platinum 8488C).", "r²SCAN relaxation in a fixed cell, 3 runs (cell with vacuum): from 34 s (24 atoms, 49 k-points, 5 steps) to 54 s (36 atoms, 28 k-points, 6 steps) on 16 vCPUs, summing to 2.2 min.", "r²SCAN single point, 5 runs: from 17 s (18 atoms, 100 k-points, cell with vacuum) to 50 s (36 atoms, 60 k-points, cell with vacuum) on 16 vCPUs (AMD EPYC), summing to 2.9 min.", "r²SCAN single point, 3 runs (6 atoms): from 37 s (1,400 k-points) to 1.9 min (1,500 k-points) on 4 vCPUs, summing to 3.5 min.", "Together these used 2.6 vCPU-hours.", "These runs were for 4 cuts of its faces together."]}}